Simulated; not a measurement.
{"formula": "InGaBi", "space_group": "I4mm", "property": "plasma frequency and Fermi velocity", "method": {"name": "r²SCAN+rVV10", "program": "The DFT code and BoltzTraP2 26.3.1", "known_error": "In our tests on 28 metals, its plasma frequencies missed the measured ones by 13% in the median and were mostly too high, most of all in the magnets Fe and FeSn, at 1.7 and 2.6 times the measured."}, "notes": ["BoltzTraP2 interpolated the bands from 638 irreducible k-points. The sums over the Fermi surface are at 300 K, without spin–orbit coupling. The plasma frequency is Drude's, unscreened. All electrons are taken to have one mean free path λ, which isn't calculated. Correlations that make electrons heavier are left out."], "structure": {"cell": {"a": 3.439, "c": 12.85}, "sites": [["In", "2a", 0, 0, 0], ["Ga", "2a", 0, 0, 0.354], ["Bi", "2a", 0, 0, 0.6917]], "relaxed_in": "r²SCAN+rVV10", "starting_structure": "a calculated one from the Alexandria database"}, "values": {"plasma_frequency_eV": 8.88, "rms_fermi_velocity_1e5_m_per_s": 12.7, "resistivity_times_mean_free_path_1e-16_ohm_m2": 8.5, "lowest_plasma_frequency_eV": 8.06, "highest_plasma_frequency_eV": 9.27, "resistivity_times_mean_free_path_along_best_axis_1e-16_ohm_m2": 7.78, "resistivity_times_mean_free_path_along_worst_axis_1e-16_ohm_m2": 10.4}, "ground_state": {"method": "r²SCAN+rVV10", "program": "dft", "energy_above_hull_meV_per_atom": 160, "magnetic_order": "none"}, "notes_on_the_results": {"notes": ["The plasma frequency is 9.27 eV in the ab plane and 8.06 along c, with a root mean square of 8.88. On their own k-mesh, these sums have 0.47 states per eV and atom at the Fermi level.", "The resistivity times λ is 7.78 × 10⁻¹⁶ Ω m² in the ab plane and 10.4 along c, with a harmonic mean of 8.50."]}, "run_times": {"this_property": ["r²SCAN+rVV10 single point with band energies, 5 runs (3 atoms, 576 k-points): from 11 s (bands at 108 k-points) to 22 s (bands at 320 k-points) on 4 vCPUs (Intel Xeon), summing to 88 s.", "BoltzTraP2, band interpolation and Boltzmann transport, 3 runs (3 atoms, 5 bands): from 13 s (108 irreducible k-points) to 15 s (638 irreducible k-points) on 4 vCPUs (AMD EPYC), summing to 41 s.", "Together these used 8.6 vCPU-minutes."]}}